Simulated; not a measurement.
{"formula": "La3FeAlS7", "space_group": "P6_3", "property": "phonon spectrum", "method": {"name": "harmonic phonons by finite displacements in r²SCAN", "program": "The DFT code for the forces and phonopy 4.13 for the interpolation, with our own scripts for the force constants and sums", "known_error": "In our tests of r²SCAN on magnetic insulators, mostly with a U, the highest optical frequency at Γ, without any longitudinal shift, was typically 1% from the measured one and at worst 35% (17 crystals), and the entropy, which lacks the spins' part, up to 22% too low (4)."}, "notes": ["The force constants are from frozen waves at 8 distinct wavevectors, on a superlattice that is at least 12 Å across.", "Its magnetic state has less symmetry than its space group, as has any distortion that comes with it, which can split modes, and where it makes two kinds of one named point, the softer is listed.", "The LO–TO splitting is from Born charges and ε∞ found by perturbation theory with PBEsol+U, on the crystal as relaxed in PBEsol+U, with a U of 3.5 eV on Fe, so the longitudinal modes and the highest frequency are less sure than the rest.", "The optical frequencies at Γ are without the shift of the longitudinal modes.", "The sums over the modes are given whether or not the crystal survives to each temperature, and leave out anharmonicity, thermal expansion and the spins' part.", "An instability between the calculated wavevectors could be missed, as could a weak one to a uniform strain.", "The Debye temperature is that of a Debye spectrum with the same mean frequency, and can lie far from the usual one, which rests on the sound waves.", "The dispersion's lines are in the reciprocal axes of the conventional cell, and run from Γ up to the wave that doubles the primitive cell. A point with * is interpolated, which is least sure for the lowest branches, and can make a real mode imaginary. At ζ = 0 the longitudinal modes have their shift for that direction. The moments make some equivalent directions unlike. Each line is only one of those, and its indices don't say which.", "The remaining notes are on the crystal's structure and ground state.", "r²SCAN can choose the wrong magnetic order, or give one to a crystal that really has none."], "caution": "The crystal's structure or ground state is in some doubt; see the notes after the results.", "values": {"has_imaginary_modes": false, "highest_frequency_cm-1": 492, "optical_frequencies_at_gamma_cm-1": [52, 64, 72, 73, 74, 76, 81, 82, 83, 87, 89, 98, 100, 102, 111, 112, 122, 127, 134, 137, 142, 144, 147, 148, 149, 154, 161, 164, 170, 172, 175, 178, 188, 188, 190, 191, 194, 197, 201, 202, 212, 214, 218, 219, 222, 222, 222, 242, 247, 253, 255, 256, 257, 259, 261, 272, 278, 280, 282, 293, 295, 353, 354, 424, 426, 440, 442, 474, 479], "highest_longitudinal_frequency_at_gamma_cm-1": 490, "frequencies_at_zone_boundary_cm-1": {"M": [35, 45, 48, 51, 55, 65, 72, 77, 78, 81, 81, 84, 88, 92, 95, 99, 104, 107, 109, 112, 123, 131, 137, 140, 144, 146, 150, 152, 162, 163, 167, 169, 171, 176, 183, 186, 188, 188, 196, 197, 200, 201, 208, 211, 217, 218, 219, 224, 225, 226, 237, 246, 251, 257, 262, 263, 264, 269, 271, 282, 290, 292, 294, 297, 353, 354, 425, 438, 441, 446, 476, 477], "A": [44, 44, 51, 51, 66, 66, 72, 72, 74, 74, 90, 90, 94, 94, 97, 97, 106, 106, 118, 118, 124, 124, 137, 137, 143, 143, 150, 150, 169, 169, 172, 172, 179, 179, 185, 185, 191, 191, 193, 193, 194, 194, 198, 198, 222, 222, 225, 225, 230, 230, 239, 239, 251, 251, 259, 259, 262, 262, 277, 277, 282, 282, 291, 291, 358, 358, 432, 432, 434, 434, 491, 491], "L": [45, 45, 58, 58, 66, 66, 70, 70, 75, 75, 85, 85, 92, 92, 98, 98, 107, 107, 116, 116, 129, 129, 137, 137, 146, 146, 150, 150, 170, 170, 173, 173, 180, 180, 183, 183, 187, 187, 191, 191, 196, 196, 202, 202, 216, 216, 225, 225, 230, 230, 237, 237, 252, 252, 257, 257, 264, 264, 274, 274, 285, 285, 292, 292, 358, 358, 432, 432, 434, 434, 490, 490]}, "dispersion_cm-1": {"(ζ, 0, 0)": {"ζ = 0": [0, 0, 0, 52, 64, 72, 73, 74, 76, 81, 82, 83, 87, 89, 98, 100, 102, 111, 112, 122, 127, 135, 137, 143, 144, 147, 149, 154, 161, 163, 164, 170, 173, 175, 178, 188, 190, 191, 192, 197, 198, 201, 212, 214, 216, 218, 219, 222, 222, 224, 242, 247, 253, 255, 257, 259, 259, 272, 278, 280, 282, 289, 294, 302, 353, 354, 425, 440, 441, 442, 474, 479], "ζ = 1/4*": [26, 27, 40, 53, 65, 69, 70, 75, 77, 81, 82, 84, 87, 91, 96, 99, 102, 107, 113, 120, 125, 129, 134, 142, 144, 147, 151, 153, 160, 161, 167, 169, 174, 175, 181, 186, 188, 192, 193, 196, 200, 201, 213, 214, 216, 218, 219, 221, 224, 226, 236, 247, 251, 257, 259, 260, 262, 270, 273, 282, 287, 289, 295, 302, 353, 354, 426, 437, 442, 444, 475, 478], "ζ = 1/2": [41, 45, 48, 49, 66, 69, 73, 77, 79, 80, 81, 87, 89, 92, 93, 96, 100, 106, 107, 116, 124, 129, 133, 141, 142, 147, 151, 153, 161, 161, 166, 168, 175, 175, 184, 186, 187, 193, 194, 195, 201, 201, 211, 214, 216, 218, 220, 221, 226, 226, 232, 247, 250, 256, 261, 263, 264, 267, 269, 285, 289, 291, 297, 301, 353, 354, 426, 436, 442, 446, 476, 477]}, "(ζ, ζ, 0)": {"ζ = 0": [0, 0, 0, 52, 64, 72, 73, 74, 76, 81, 82, 83, 87, 89, 98, 100, 102, 111, 112, 122, 127, 134, 137, 144, 145, 147, 149, 154, 158, 163, 164, 170, 172, 175, 178, 188, 190, 191, 194, 197, 198, 202, 212, 214, 216, 218, 219, 222, 222, 224, 242, 247, 253, 255, 256, 257, 259, 272, 278, 280, 282, 289, 294, 303, 353, 354, 425, 440, 441, 442, 474, 479], "ζ = 1/3*": [43, 45, 53, 54, 56, 62, 72, 74, 76, 84, 85, 87, 90, 94, 95, 100, 101, 102, 108, 117, 119, 126, 139, 139, 143, 147, 149, 151, 161, 164, 166, 167, 173, 178, 179, 185, 190, 190, 196, 198, 200, 207, 208, 212, 215, 217, 221, 222, 224, 226, 232, 246, 253, 255, 261, 263, 264, 266, 270, 285, 290, 293, 297, 298, 353, 353, 425, 439, 440, 446, 477, 477], "ζ = 1/2": [35, 45, 48, 51, 55, 65, 72, 77, 78, 81, 81, 84, 88, 92, 95, 99, 104, 107, 109, 112, 123, 131, 137, 140, 144, 146, 150, 152, 162, 163, 167, 169, 171, 176, 183, 186, 188, 188, 196, 197, 200, 201, 208, 211, 217, 218, 219, 224, 225, 226, 237, 246, 251, 257, 262, 263, 264, 269, 271, 282, 290, 292, 294, 297, 353, 354, 425, 438, 441, 446, 476, 477]}, "(0, 0, ζ)": {"ζ = 0": [0, 0, 0, 54, 64, 72, 73, 74, 79, 81, 82, 84, 87, 89, 98, 100, 102, 111, 112, 122, 128, 134, 137, 142, 146, 148, 148, 152, 161, 164, 168, 172, 172, 178, 188, 188, 190, 191, 194, 196, 201, 202, 210, 214, 215, 218, 219, 222, 222, 223, 242, 247, 253, 255, 256, 257, 261, 263, 277, 281, 282, 287, 293, 295, 354, 354, 424, 426, 440, 442, 479, 490], "ζ = 1/4*": [34, 38, 56, 57, 59, 61, 64, 68, 75, 81, 82, 89, 90, 92, 99, 101, 102, 109, 110, 125, 126, 130, 141, 144, 145, 147, 152, 152, 160, 166, 166, 170, 174, 178, 187, 187, 192, 192, 192, 193, 196, 200, 201, 207, 217, 217, 220, 225, 229, 232, 235, 246, 252, 254, 256, 259, 261, 261, 278, 279, 281, 288, 290, 292, 356, 357, 427, 428, 437, 439, 484, 491], "ζ = 1/2": [44, 44, 51, 51, 66, 66, 72, 72, 74, 74, 90, 90, 94, 94, 97, 97, 106, 106, 118, 118, 124, 124, 137, 137, 143, 143, 150, 150, 169, 169, 172, 172, 179, 179, 185, 185, 191, 191, 193, 193, 194, 194, 198, 198, 222, 222, 225, 225, 230, 230, 239, 239, 251, 251, 259, 259, 262, 262, 277, 277, 282, 282, 291, 291, 358, 358, 432, 432, 434, 434, 491, 491]}}, "density_of_states": {"bin_width_cm-1": 25, "percent_of_modes": [0, 3, 8, 11, 7, 8, 8, 13, 8, 6, 10, 7, 0, 0, 3, 0, 0, 6, 0, 3]}, "mean_frequency_cm-1": 197, "mean_frequency_by_element_cm-1": {"La": 103, "Fe": 132, "Al": 339, "S": 226}, "debye_temperature_of_the_mean_frequency_K": 378, "widest_gap_cm-1": 66, "branch_groups": [{"branches": 64, "range_cm-1": [0, 303], "kinetic_energy_percent": {"S": 59, "La": 28}}, {"branches": 2, "range_cm-1": [353, 358], "kinetic_energy_percent": {"S": 98}}, {"branches": 4, "range_cm-1": [424, 446], "kinetic_energy_percent": {"Al": 59, "S": 40}}, {"branches": 2, "range_cm-1": [474, 492], "kinetic_energy_percent": {"Al": 63, "S": 37}}], "zero_point_energy_meV_per_atom": 36.7, "vibrational_free_energy_meV_per_atom": {"50 K": 36, "100 K": 33, "200 K": 15, "298 K": -12, "600 K": -139, "1000 K": -366}, "vibrational_entropy_J_per_K_mol_atoms": {"50 K": 3.3, "100 K": 10.4, "200 K": 22.6, "298 K": 31.3, "600 K": 47.9, "1000 K": 60.5}, "isochoric_heat_capacity_J_per_K_mol_atoms": {"50 K": 6.4, "100 K": 14.1, "200 K": 20.7, "298 K": 22.8, "600 K": 24.4, "1000 K": 24.7}, "isochoric_specific_heat_at_298_K_J_per_g_K": 0.377, "mean_on_site_force_constant_N_per_m": {"La": 111, "Fe": 65, "Al": 217, "S": 110}, "rms_displacement_along_one_axis_at_298_K_Å": {"La": 0.097, "Fe": 0.108, "Al": 0.093, "S": 0.098}, "rms_displacement_along_one_axis_at_0_K_Å": {"La": 0.038, "Fe": 0.051, "Al": 0.051, "S": 0.053}, "rms_displacement_by_axis_at_298_K_Å": {"La": {"c": 0.106, "perpendicular to c": 0.092}, "Fe": {"c": 0.101, "perpendicular to c": 0.112}, "Al": {"c": 0.082, "perpendicular to c": 0.098}, "S": {"c": 0.1, "perpendicular to c": 0.097}}}, "structure": {"cell": {"a": 10.193, "c": 6.088}, "sites": [["La", "6c", 0.1406, 0.3738, 0], ["Fe", "2a", 0, 0, 0.2927], ["Al", "2b", "1/3", "2/3", 0.4209], ["S", "2b", "1/3", "2/3", 0.7849], ["S", "6c", 0.0871, 0.2284, 0.5481], ["S", "6c", 0.1014, 0.5815, 0.2764]], "relaxed_in": "r²SCAN", "starting_structure": "a calculated one from the Materials Project"}, "ground_state": {"method": "r²SCAN", "program": "dft", "energy_above_hull_meV_per_atom": 0, "magnetic_order": "antiferromagnetic", "kind_of_order_is_decided_in_this_method": false}, "notes_on_the_results": {"notes": ["The zone's boundary is listed only where a wave doubles the cell. The softest mode there has 73% of its kinetic energy on La and 23% on S, and moves the atoms mostly perpendicular to c. La moves furthest.", "The forces are those of its calculated antiferromagnetic order at 0 K.", "The remaining notes are on the crystal's structure and ground state.", "The magnetic order is undecided, since the states that were compared may fill their orbitals differently.", "A distortion to a lower symmetry strains the crystal by up to 0.6% and shifts atoms by up to 0.04 Å, which is averaged out in the structure that is given.", "Without a U, the gap in r²SCAN of a compound with moments on an open d shell can be several times too narrow."]}, "run_times": {"this_property": ["r²SCAN single point, 325 runs (spin-polarised): from 1.9 min (24 atoms, 96 k-points) to 9.9 min (48 atoms, 48 k-points) on 16 vCPUs (AMD EPYC), summing to 27 h.", "PBEsol+U single point, 4 runs (spin-polarised): from 56 s (24 atoms, 80 k-points) to 1.9 min (48 atoms, 40 k-points) on 16 vCPUs (AMD EPYC), summing to 5.0 min.", "PBEsol+U search for the lowest filling of the orbitals (48 atoms, 4 k-points, spin-polarised, light settings): 5.9 min on 4 vCPUs (AMD EPYC).", "PBEsol+U relaxation (48 atoms, 12 k-points, spin-polarised, 7 steps): 1.9 min on 16 vCPUs (AMD EPYC).", "PBEsol+U single point with band energies, 3 runs (24 atoms, 80 k-points, spin-polarised): from 99 s (bands at 52 k-points) to 2.0 min (bands at 70 k-points) on 16 vCPUs (AMD EPYC), summing to 5.3 min.", "PBEsol+U DFPT permittivity and Born charges with their ground state (24 atoms, 32 k-points, 256-point k-mesh for the field's response in a reduced basis, spin-polarised): 12 min on 32 vCPUs (Intel Xeon).", "phonopy, phonon spectrum and thermal properties from given force constants (24 atoms): 6 s on 4 vCPUs (AMD EPYC).", "phonopy, phonon density of states from given force constants (24 atoms): 3 s on 4 vCPUs (AMD EPYC).", "phonopy, phonon dispersion from given force constants (24 atoms): 2 s on 4 vCPUs (AMD EPYC).", "Together these used 435 vCPU-hours."]}}